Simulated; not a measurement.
{"formula": "SrO2", "space_group": "Pnma", "property": "vacancy", "of": {"defect": "Sr vacancy", "charge": 0}, "method": {"name": "r²SCAN supercell, relaxed in a fixed cell", "program": "dft", "known_error": "In 25 pure metals the vacancy's energy was 0.3 eV from the measured one on average and up to 1.1 eV off, and five vacancies other than O's in compounds with a gap were 0.2 to 1.1 eV too low; no alloy or metallic compound was checked, and of magnetic compounds only two oxides, whose O vacancies were 0.3 and 0.9 eV too high."}, "notes": ["It is in a supercell of 72 atoms that repeats every 10.7 Å.", "In the compound the chemical potential of Sr is at most its element's, and wherever it is lower, the vacancy costs less by as much.", "Only the neutral defect was calculated, though in a crystal with a gap a charged one may cost less.", "The remaining notes are on the crystal's structure and ground state.", "The crystal's structure is within 0.1 Å of space group Immm.", "The gap in r²SCAN is typically 20 to 30% too narrow, by our tests."], "caution": "Some of these results are doubtful; see the notes after them.", "structure": {"cell": {"a": 8.462, "b": 4.896, "c": 4.402}, "sites": [["Sr", "4c", 0.125, 0.25, 0.2427], ["O", "4c", 0.3705, 0.25, 0.574], ["O", "4c", 0.3798, 0.25, 0.9135]], "relaxed_in": "r²SCAN", "starting_structure": "a calculated one from the Materials Project"}, "values": {"formation_energy_with_its_atom_put_in_its_element_eV": 7.3, "the_same_with_no_atom_moved_eV": 8.79, "element_as": "fcc Sr (space group Fm-3m, ferromagnetic in r²SCAN, unlike the real metal; the moments lower that metal by about 8 meV per Sr atom)", "change_of_net_moment_muB": 2.0}, "ground_state": {"method": "r²SCAN", "program": "dft", "energy_above_hull_meV_per_atom": 23, "magnetic_order": "none"}, "notes_on_the_results": {"notes": ["Relaxing moves the nearest atoms: 8 O by between 0.11 Å inwards and 1.02 Å outwards. The distances that shorten by 0.4 Å or more, to under 3.6 Å, are 3 O–Sr from 3.60 to 2.65 Å, 1 O–Sr from 3.70 to 2.68 Å, 8 O–O from 3.91 to 3.25 Å, 2 O–O from 4.31 to 3.48 Å and 2 O–O from 4.15 to 3.48 Å.", "The crystal's gap in r²SCAN is 2.74 eV, and the vacancy leaves 2.0 empty states about 0.2 eV above the valence band.", "Many real oxides, nitrides and halides trap a hole on one or two anions beside a cation's vacancy, and a functional without exact exchange tends to spread it. So such a vacancy's empty levels may lie much deeper in the gap, and nothing here shows that it is a shallow acceptor.", "A learned potential (PET-OMat) gave DFT its first guess. It also pushed the atoms around this vacancy to look for other minima, and the lowest that it reached in that way led DFT to the form that counts. Such a search can miss a still lower one. From the undistorted crystal, DFT reached the same energy. Four further starting structures for DFT had a new bond between two of the vacancy's anions. Those gave no clearly lower form. Also relaxed: the same site from its first guess, 0.04 eV higher (its largest move is O's 1.07 Å and its shortest new contact is O–Sr at 2.60 Å).", "The remaining notes are on the crystal's structure and ground state.", "The crystal's relaxation moved far from the starting structure.", "The crystal lies 23 meV per atom above another structure of this formula, one from OQMD in space group C2/c.", "Another structure of this formula, a measured one (COD 1010114) in space group I4/mmm, lies 13 meV per atom below the crystal."]}, "run_times": {"this_property": ["The learned potential PET-OMat, relaxations of a supercell with a vacancy (71 atoms, 1 defect position): 2.4 min on 16 vCPUs (AMD EPYC).", "r²SCAN relaxation in a fixed cell, 15 runs (9 k-points): from 39 s (71 atoms, 5 steps) to 5.4 min (71 atoms, spin-polarised, 13 steps) on 16 vCPUs (AMD EPYC), summing to 42 min.", "r²SCAN single point, 33 runs: from 42 s (72 atoms, 16 k-points) to 2.8 min (71 atoms, 9 k-points, spin-polarised) on 16 vCPUs (AMD EPYC), summing to 46 min.", "r²SCAN single point, 2 runs (12 atoms): 9 s (54 k-points) and 19 s (96 k-points) on 4 vCPUs (AMD EPYC).", "Together these used 24 vCPU-hours.", "Its runs, timed or not, include those on the perfect crystal, but not any shared ones behind its element's energy."]}}